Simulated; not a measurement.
{"formula": "Cu2Al3", "space_group": "R-3m", "property": "optical response and colour of a metal", "method": {"name": "r²SCAN", "program": "dft", "known_error": "In our tests on 21 metals, its reflectance near 633 nm missed the measured one by 4 percentage points in the median, but by 19 to 28 in copper, TiN and AuAl₂, and in an earlier test by 38 in VN."}, "notes": ["The spectrum is that of independent particles, without local fields or spin–orbit coupling. The free electrons' damping isn't calculated, but taken as 0.1 eV. The transitions between bands are smeared by 0.1 eV, and their lifetimes, which would smooth peaks and dips, are left out.", "A reflectance is a flat surface's at normal incidence, and the colour is that of its mirror reflection in daylight. They and ε are means over polarisations. The film is free-standing and has that mean ε, and the sunlight is AM1.5G. The sphere is far smaller than the wavelength, and a value for a range is a mean over photon energy. The dip is the lowest clear local minimum from 390 to 750 nm, and its place is only rough.", "r²SCAN puts the filled d bands of Cu too high, so any transitions from them begin too low, in a true metal by some tenths of an eV.", "The lowest plasmon is taken as the first energy at which ε₁ rises through zero with an ε₂ under 2, or under 5 if that zero is sharp. The strongest peak of energy loss can lie far higher. Over 8 eV ε₁ often grazes zero, so the plasmon can be many eV wide, and another zero could have counted. Its energy hasn't been tested against measurement."], "caution": "The crystal's structure or ground state is in some doubt; see the notes after the results.", "values": {"unscreened_plasma_energy_of_free_electrons_eV": 7.11, "least_unscreened_plasma_energy_over_polarisations_eV": 5.51, "polarisation_of_plasmon_and_onset": "across c", "lowest_plasmon_eV": 16.11, "interband_onset_eV": null, "reflectance_percent": {"450 nm": 72, "550 nm": 74, "633 nm": 78, "650 nm": 78}, "permittivity_at_633_nm": {"ε1": -21, "ε2": 27}, "dip_in_reflectance": {"wavelength_nm": 420, "reflectance_percent": 70}, "interband_ε2": {"0.5 eV": 128, "0.75 eV": 85, "1 eV": 77, "1.25 eV": 45, "1.5 eV": 33, "2 eV": 26, "3 eV": 17, "5 eV": 5.6}, "plasmonic_quality_−ε1/ε2_at_633_nm": 0.77, "colour_CIELAB": {"L*": 89, "a*": 2, "b*": 2, "C*": 3}, "sunlight_absorbed_by_an_opaque_piece_percent": 22, "daylight_through_a_10_nm_film_percent": 15, "width_of_hyperbolic_range_eV": 0.0, "absorption_of_a_small_sphere_in_water_um2_per_um3": {"400 to 700 nm": 8.9, "700 to 1350 nm": 2.0}, "mean_interband_ε2_from_800_to_2500_nm": 69}, "structure": {"cell": {"a": 2.796, "c": 30.788}, "sites": [["Cu", "6c", 0, 0, 0.3987], ["Al", "3a", 0, 0, 0], ["Al", "6c", 0, 0, 0.2036]], "relaxed_in": "r²SCAN", "starting_structure": "a calculated one from the Alexandria database"}, "ground_state": {"method": "r²SCAN", "program": "dft", "energy_above_hull_meV_per_atom": 122, "magnetic_order": "none"}, "notes_on_the_results": {"notes": ["The free electrons' plasma energy is 7.11 eV (7.8 across c and 5.5 along c). The plasmon is given for light polarised across c, where the crystal conducts best. With the transitions between bands, the lowest plasmon lies at 16.11 eV, where that polarisation's ε₁ rises through zero and ε₂, with the free electrons' part, is 0.42.", "For light polarised across c, the ε₂ of the transitions between bands is already over 1 at 0.3 eV, the lowest energy that is looked at, so no onset is given. A clear window, in which it stays under 1 just above the plasmon, is looked for only where the plasmon lies under 5 eV.", "At 633 nm, by axis, ε is −27 + 18i across c and −7.3 + 45i along c. Depending on the polarisation, it reflects 82% across c and 68% along c, a contrast of 14 points.", "The absorption of a small sphere of it in water has no strong, clear peak between 0.5 and 5 eV, but rises to 70 μm² per μm³ by 5 eV. The sphere's plasmon needs ε₁ near −3.5 and a small ε₂.", "From 1.18 eV to 1.77 eV, ε₁ is negative for one polarisation and positive for another. But to count as hyperbolic it has to be larger in size than ε₂ in both, and no such range is 0.05 eV wide. Within that stretch it comes nearest at 1.52 eV, where ε is −49 + 29i across c and 8.3 + 44i along c.", "The remaining notes are on the crystal's structure and ground state.", "Another structure of this formula, one from the Materials Project in space group P-3m1, lies 92 meV per atom below the crystal."]}, "run_times": {"this_property": ["r²SCAN single point with independent-particle optics (5 atoms, 1,024 k-points, 48 bands, k·p interpolation between the k-points): 59 s on 4 vCPUs (Intel Xeon)."]}}